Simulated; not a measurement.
{"formula": "Sr2YbRuO6", "space_group": "P2_1/c", "property": "electronic permittivity and Born charges", "method": {"name": "HSE06 perturbation theory, with the ions held, on the structure from r²SCAN, in its magnetic order and averaged over that order's domains", "program": "dft", "known_error": "In our tests of HSE06 on 15 magnetic insulators, beside four in which it gave no value or didn't finish, the electronic permittivity was typically 6% from the measured one, and no crystal's mean error was much over 10%, except in two compounds of Eu, whose values were 20 and 51% too high, but no tested crystal had a moment on a 4d or 5d metal."}, "notes": ["The indices and the reflectance, at normal incidence, hold well below the gap and above the vibrations, and the polarisability is by Clausius and Mossotti's relation. A single permittivity is a mean over directions, and the single index and the reflectance follow from the mean electronic permittivity. The principal indices are listed lowest first, and the birefringence is their spread.", "Tensors have x along a and y in the plane of a and b, and a Born tensor is that of the atom at its site's listed position, with a row for each direction of the field. An element's sites are numbered in the structure's order.", "The structure's stability wasn't tested in HSE06.", "The values leave out spin–orbit coupling.", "The remaining notes are on the crystal's structure and ground state.", "r²SCAN binds trivalent Yb too weakly, by about 0.6 eV for each Yb atom beyond its usual error, and divalent YbCl₂ by 0.4, in our tests against measurement. It also puts Yb's filled 4f levels too high, which narrows the gap of a compound of divalent Yb or closes it.", "Beside the open 4f shell of trivalent Ce, Eu or Yb, the gap in r²SCAN usually opens at the 4f levels, and was 4 to 8 times too narrow in our tests on five oxides.", "With spin–orbit coupling a gap in r²SCAN is usually too narrow, so it needn't be nearer the real one than the gap without.", "The magnetic orders were compared without spin–orbit coupling, which is strong on Ru, and can change which is lowest.", "r²SCAN can choose the wrong magnetic order, or give one to a crystal that really has none."], "caution": "Some of these results are doubtful; see the notes after them.", "values": {"electronic_permittivity": 4.92, "refractive_index": 2.22, "principal_refractive_indices": [2.213, 2.22, 2.224], "birefringence": 0.011, "reflectance_below_the_gap": 0.143, "electronic_polarisability_Å3_per_formula_unit": 18.1, "electronic_permittivity_tensor": [[4.92, 0, -0.01], [0, 4.94, 0], [-0.01, 0, 4.9]], "born_charges_e": [{"site": "Sr", "mean": 2.51, "tensor": [[2.54, -0.13, -0.09], [-0.16, 2.51, 0.05], [0.06, 0.1, 2.49]]}, {"site": "Yb", "mean": 5.08, "tensor": [[5.1, -0.45, 0.65], [0.34, 5.05, 0.04], [-0.54, 0.14, 5.08]]}, {"site": "Ru", "mean": 6.22, "tensor": [[6.21, -0.18, -0.27], [0.08, 6.2, -0.05], [0.18, -0.03, 6.24]]}, {"site": "O1", "mean": -2.72, "tensor": [[-1.81, 0, -0.38], [-0.07, -1.64, 0.1], [-0.32, 0.06, -4.72]]}, {"site": "O2", "mean": -2.72, "tensor": [[-3.42, 1.53, 0.13], [1.49, -3.03, -0.11], [0.23, -0.12, -1.71]]}, {"site": "O3", "mean": -2.71, "tensor": [[-2.97, -1.44, 0.14], [-1.55, -3.46, 0.24], [0.21, 0.26, -1.72]]}]}, "structure": {"cell": {"a": 5.742, "b": 5.745, "c": 9.918, "beta": 125.07}, "sites": [["Sr", "4e", 0.2569, 0.029, 0.7509], ["Yb", "2a", 0, 0, 0], ["Ru", "2d", 0.5, 0, 0.5], ["O", "4e", 0.1976, 0.0143, 0.2645], ["O", "4e", 0.2673, 0.7052, 0.0342], ["O", "4e", 0.3343, 0.2307, 0.0365]], "relaxed_in": "r²SCAN", "starting_structure": "a calculated one from the Materials Project"}, "ground_state": {"method": "r²SCAN", "program": "dft", "energy_above_hull_meV_per_atom": 0, "magnetic_order": "antiferromagnetic"}, "notes_on_the_results": {"notes": ["Where the gap without exact exchange is narrow or closed, as it is here, HSE06's electronic permittivity can be far off.", "The remaining notes are on the crystal's structure and ground state.", "The ground state's band edges weren't searched for again with spin–orbit coupling, so its gap with that may be too wide."]}, "run_times": {"this_property": ["HSE06 single point (40 atoms, 16 k-points, spin-polarised): 2.6 h on 16 vCPUs (Intel Xeon).", "HSE06 DFPT permittivity and Born charges with their ground state (40 atoms, 16 k-points, spin-polarised): 7.3 h on 32 vCPUs (Intel Xeon).", "Together these used 275 vCPU-hours."]}}